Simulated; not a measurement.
{"formula": "Sr3TeS2", "space_group": "Immm", "property": "point defect", "of": {"defect": "Gd on Sr's site", "site": ["Sr", "4i", 0, 0, 0.3176]}, "method": {"name": "HSE06 supercell at one k-point, with the atoms held where r²SCAN+rVV10 left them after a search in PBEsol, and corrected for its size, with the 4f electrons of Gd held in the core, as many as Gd³⁺ has", "program": "VASP 6.6.1, with our DFT code for the band gap and the permittivities, and pydefect 0.10.1 for the correction", "known_error": "This sort of defect wasn't checked systematically, but donors' levels deeper than 0.1 eV were 0.3 eV from measured ones on average, and anion vacancies' 0.5 eV; any level at which the 4f shell of Gd gains or loses an electron is missing, and so is any charge that needs one."}, "notes": ["Charges from +1 to −1 were calculated, in a supercell of 48 atoms whose images lie 10.8 Å apart. There, at one mean-value k-point, away from Γ, VASP relaxed eleven defect structures with PBEsol, and then, with r²SCAN+rVV10, the best at each charge that the defect held. A relaxation stops, often at its first step in the second functional, once it is predicted to gain under 4 meV more in the first or 8 meV in the second, and that gain is counted. One that runs out of steps may have up to 50 meV left. The size correction (after Kumagai and Oba) uses a static permittivity of 10.6 to 14.2 by axis. Of two sites it is on the one that is lowest at a charge of +1, by 0.06 eV in PBEsol. Its other charges were started only there, and on another site its levels may differ.", "Only the nearest neighbours are listed, so longer bonds may be left out.", "The remaining notes are on the crystal's structure and ground state.", "The gap in r²SCAN+rVV10 is typically 20 to 30% too narrow, by our tests.", "With spin–orbit coupling a gap in r²SCAN+rVV10 is usually too narrow, so it needn't be nearer the real one than the gap without."], "caution": "Some of these results are doubtful; see the notes after them.", "structure": {"cell": {"a": 4.384, "b": 6.296, "c": 13.246}, "sites": [["Sr", "2a", 0, 0, 0], ["Sr", "4i", 0, 0, 0.3176], ["Te", "2d", 0.5, 0, 0.5], ["S", "4j", 0.5, 0, 0.165]], "relaxed_in": "r²SCAN+rVV10", "starting_structure": "a calculated one from the Alexandria database"}, "values": {"host_band_gap_eV": 2.65, "stable_charges": [1, 0], "transition_levels": [{"charges": "+1/0", "above_valence_band_eV": null, "below_conduction_band_eV": null}]}, "ground_state": {"method": "r²SCAN+rVV10", "program": "our DFT code", "energy_above_hull_meV_per_atom": 55, "magnetic_order": "none"}, "notes_on_the_results": {"notes": ["VASP then ran HSE06 on three of the defect's structures and on the perfect cell, with the atoms held. Those are the states that were stable in r²SCAN or might become so, and the hybrid hasn't tested any other charge. The valence-band top is the perfect cell's highest level, moved by r²SCAN's step from its k-point to the true top, and the gap of 2.6 eV is HSE06's by our DFT code. These values leave out spin–orbit coupling, which narrows the ground state's gap by 0.10 eV.", "A carrier is widely spread in the hybrid. In so small a cell its exchange with itself and the size correction then make its level too deep, so that isn't settled.", "As the Fermi level rises through the gap, the defect's charge goes from +1 to 0. (+1/0) isn't settled, and came out 2.54 eV above the valence-band top and 0.10 eV below the conduction-band bottom. No negative state was found to be stable in the gap (though the crossing (0/−1) lies only 0.14 eV inside the conduction band).", "Counting from the valence-band top, the study from r²SCAN+rVV10's energies, in the same gap, has (+1/0) shallow, about 0.039 eV from the conduction-band bottom by a hydrogen-like model.", "At a charge of +1, it has 4 S at 2.78 to 2.92 Å and 2 Te at 3.17 Å, where Sr had 4 S at 2.98 to 3.16 Å and 2 Te at 3.26 Å. At a charge of 0, with one unpaired electron, it has 4 S at 2.78 to 2.95 Å and 2 Te at 3.17 Å, where Sr had 4 S at 2.98 to 3.16 Å and 2 Te at 3.26 Å.", "At a charge of 0 a carrier has a wide orbital, which in so small a cell gains up to 0.09 eV too much by exchange with itself, so it may be bound that much less.", "The 4f electrons of Gd are held in the core, so any band edge, level or trapping that they would bring is left out. At a charge of −1 the extra electrons spread widely from each of the search's usual starting structures that settled in PBEsol, whose conduction band lies too low. So four distorted starting structures were relaxed again at a k-point where that band lies 0.73 eV higher. None gave a settled structure with those electrons localised in the gap. A DX centre isn't ruled out.", "HSE06 often makes so wide a gap too narrow, by a few tenths of an eV or, in the widest, by over 2 eV, so levels may lie further from one edge or both than is given, and one just inside the true gap may be missed."]}, "run_times": {"this_property": ["Our DFT code, r²SCAN single point, 2 runs (6 atoms): 6 s (48 k-points) and 10 s (192 k-points) on 4 vCPUs (AMD EPYC).", "Our DFT code, r²SCAN single point with band energies, 3 runs (6 atoms): from 8 s (48 k-points, bands at 24 k-points) to 13 s (48 k-points, bands at 78 k-points) on 4 vCPUs, summing to 31 s.", "Our DFT code, HSE06 single point with band energies (6 atoms, 48 k-points, bands at 2 k-points): 45 s on 16 vCPUs (Intel Xeon).", "Our DFT code, r²SCAN DFPT Γ-point phonons, permittivity and Born charges with their ground state (6 atoms, 72 k-points, further k-points of its own for the field's response): 37 s on 16 vCPUs (Intel Xeon).", "pydefect, finite-size charge corrections, 14 runs: 1 to 3 s each on 4 vCPUs, summing to 29 s.", "Its runs, timed or not, include those on the perfect crystal, and the semilocal search for the defect's structures."]}}